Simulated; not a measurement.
{"material": "amorphous Al₀.₆Sr₀.₄O₁.₃ on GaN", "family": "amorphous insulators on GaN and silicon carbide", "design": {"channel": "GaN", "host": "Al", "guest": "Sr", "share": 0.4, "nitrogen": 0}, "what": "one periodic stack of amorphous Al₀.₆Sr₀.₄O₁.₃ and GaN(0001), with two interfaces", "formula": "Al32Ga120Sr21H18N120O78", "method": "Quenched from the melt with the learned potential PET-MAD, and partly relaxed in r²SCAN with the channel's inner planes held. The barriers use this stack's line-up, HSE06 edges for the channel, and dielectric-dependent PBE0 edges for the vibrating glass. The channel is two mirrored halves, whose backs are capped with hydrogen and face each other across a gap.", "check_against_measurements": {"summary": "Barriers for holes were compared with 18 photoemission values from three groups, mostly of simple oxides on GaN. A change of insulator within one group's values was 0.63 eV off, against 1.03 eV for predicting no change, but among the metal oxides alone it was hardly better than predicting no change. Barriers for electrons failed the same check (1.6 eV off, no better than no change), and oxynitrides, the interface's own dipole and the other properties are unchecked.", "properties": {"barrier for holes": {"bar": "missed, with an error in a change of 0.63 eV, where 0.5 was allowed and predicting no change gives 1.03", "least_change_taken_as_resolved": "0.65 eV"}}, "failed": {"barrier for electrons": "an error in a change of 1.63 eV, against a bar of 0.50 and 1.60 for predicting no change"}}, "caveats": ["The hybrid's gaps of these glasses can miss those of real films by about 2 eV either way. Silica's is 9.9 eV against a measured 8.9 (Afanas'ev and Stesmans, 2000), and MgO's barriers on GaN are 2.3 eV for holes and 0.1 for electrons, against a measured 1.2 and 2.8 (Supardan and colleagues, 2019)."], "caution": "Some of these results are doubtful; see the notes after them.", "against_photoemission": "This very pair wasn't compared. In the check's Al₂O₃ on GaN, the insulator's conduction edge over the channel's valence edge is 0.13 eV above the median of 3 series of measurements (whose values span 0.8 eV), and the barrier for holes is within 0.1 eV of the median of 2 series of measurements (whose values span 0.8 eV). In the check's Al₀.₆₄Ti₀.₃₆O₁.₆₈ on GaN, the insulator's conduction edge over the channel's valence edge is 1.55 eV above one group's measured value, and the barrier for holes is 0.66 eV above one group's measured value. This design may miss by another amount.", "quench_ps": 13.8, "barriers_ev": {"electrons": 2.368, "holes": 0.636}, "r2scan_gap_at_one_k_point_ev": 1.408, "largest_force_left_ev_angstrom": 0.07, "structure_from_learned_potential": {"lattice_angstrom": [[9.567, 5.524, 0.0], [-9.567, 5.524, 0.0], [0.0, 0.0, 49.113]], "sites_fractional": [["Ga", 0.0002, 0.5019, 0.5713], ["Ga", 0.1699, 0.8316, 0.57], ["Ga", 0.0053, 0.0009, 0.5731], ["Ga", 0.168, 0.3342, 0.5641], ["Ga", 0.328, 0.6636, 0.569], ["Ga", 0.3426, 0.1678, 0.5738], ["Ga", 0.5018, 0.5022, 0.5706], ["Ga", 0.6721, 0.8382, 0.5729], ["Ga", 0.5015, 0.9967, 0.5732], ["Ga", 0.6695, 0.331, 0.5723], ["Ga", 0.8394, 0.6708, 0.5709], ["Ga", 0.8372, 0.1668, 0.5712], ["N", 0.1636, 0.6646, 0.5566], ["N", 0.3372, 0.9997, 0.5589], ["N", 0.174, 0.1686, 0.5596], ["N", 0.3345, 0.5004, 0.5565], ["N", 0.4998, 0.8307, 0.5592], ["N", 0.505, 0.3355, 0.559], ["N", 0.6705, 0.6705, 0.5588], ["N", 0.8405, 0.0023, 0.5586], ["N", 0.6671, 0.1629, 0.5586], ["N", 0.8326, 0.4988, 0.5587], ["N", 0.0059, 0.8374, 0.5575], ["N", 0.0027, 0.3372, 0.5572], ["Ga", 0.1656, 0.6664, 0.5176], ["Ga", 0.3344, 0.0, 0.5189], ["Ga", 0.1676, 0.1643, 0.5184], ["Ga", 0.335, 0.5014, 0.5169], ["Ga", 0.501, 0.8341, 0.5189], ["Ga", 0.5009, 0.3333, 0.519], ["Ga", 0.6677, 0.668, 0.5188], ["Ga", 0.8344, 1.0, 0.5189], ["Ga", 0.6661, 0.1659, 0.5188], ["Ga", 0.8326, 0.4997, 0.5187], ["Ga", 0.0006, 0.8339, 0.5183], ["Ga", 0.9986, 0.334, 0.5174], ["N", 0.0, 0.5, 0.5054], ["N", 0.1667, 0.8333, 0.5054], ["N", 0.0, 0.0, 0.5054], ["N", 0.1667, 0.3333, 0.5054], ["N", 0.3333, 0.6667, 0.5054], ["N", 0.3333, 0.1667, 0.5054], ["N", 0.5, 0.5, 0.5054], ["N", 0.6667, 0.8333, 0.5054], ["N", 0.5, 0.0, 0.5054], ["N", 0.6667, 0.3333, 0.5054], ["N", 0.8333, 0.6667, 0.5054], ["N", 0.8333, 0.1667, 0.5054], ["Ga", 0.0, 0.5, 0.4655], ["Ga", 0.1667, 0.8333, 0.4655], ["Ga", 0.0, 0.0, 0.4655], ["Ga", 0.1667, 0.3333, 0.4655], ["Ga", 0.3333, 0.6667, 0.4655], ["Ga", 0.3333, 0.1667, 0.4655], ["Ga", 0.5, 0.5, 0.4655], ["Ga", 0.6667, 0.8333, 0.4655], ["Ga", 0.5, 0.0, 0.4655], ["Ga", 0.6667, 0.3333, 0.4655], ["Ga", 0.8333, 0.6667, 0.4655], ["Ga", 0.8333, 0.1667, 0.4655], ["N", 0.1667, 0.6667, 0.4525], ["N", 0.3333, 1.0, 0.4525], ["N", 0.1667, 0.1667, 0.4525], ["N", 0.3333, 0.5, 0.4525], ["N", 0.5, 0.8333, 0.4525], ["N", 0.5, 0.3333, 0.4525], ["N", 0.6667, 0.6667, 0.4525], ["N", 0.8333, 1.0, 0.4525], ["N", 0.6667, 0.1667, 0.4525], ["N", 0.8333, 0.5, 0.4525], ["N", 0.0, 0.8333, 0.4525], ["N", 1.0, 0.3333, 0.4525], ["Ga", 0.1667, 0.6667, 0.4126], ["Ga", 0.3333, 1.0, 0.4126], ["Ga", 0.1667, 0.1667, 0.4126], ["Ga", 0.3333, 0.5, 0.4126], ["Ga", 0.5, 0.8333, 0.4126], ["Ga", 0.5, 0.3333, 0.4126], ["Ga", 0.6667, 0.6667, 0.4126], ["Ga", 0.8333, 1.0, 0.4126], ["Ga", 0.6667, 0.1667, 0.4126], ["Ga", 0.8333, 0.5, 0.4126], ["Ga", 0.0, 0.8333, 0.4126], ["Ga", 1.0, 0.3333, 0.4126], ["N", 0.0, 0.5, 0.3996], ["N", 0.1667, 0.8333, 0.3996], ["N", 0.0, 0.0, 0.3996], ["N", 0.1667, 0.3333, 0.3996], ["N", 0.3333, 0.6667, 0.3996], ["N", 0.3333, 0.1667, 0.3996], ["N", 0.5, 0.5, 0.3996], ["N", 0.6667, 0.8333, 0.3996], ["N", 0.5, 0.0, 0.3996], ["N", 0.6667, 0.3333, 0.3996], ["N", 0.8333, 0.6667, 0.3996], ["N", 0.8333, 0.1667, 0.3996], ["Ga", 0.0, 0.5, 0.3598], ["Ga", 0.1667, 0.8333, 0.3598], ["Ga", 0.0, 0.0, 0.3598], ["Ga", 0.1667, 0.3333, 0.3598], ["Ga", 0.3333, 0.6667, 0.3598], ["Ga", 0.3333, 0.1667, 0.3598], ["Ga", 0.5, 0.5, 0.3598], ["Ga", 0.6667, 0.8333, 0.3598], ["Ga", 0.5, 0.0, 0.3598], ["Ga", 0.6667, 0.3333, 0.3598], ["Ga", 0.8333, 0.6667, 0.3598], ["Ga", 0.8333, 0.1667, 0.3598], ["N", 0.1667, 0.6667, 0.3467], ["N", 0.3333, 1.0, 0.3467], ["N", 0.1667, 0.1667, 0.3467], ["N", 0.3333, 0.5, 0.3467], ["N", 0.5, 0.8333, 0.3467], ["N", 0.5, 0.3333, 0.3467], ["N", 0.6667, 0.6667, 0.3467], ["N", 0.8333, 1.0, 0.3467], ["N", 0.6667, 0.1667, 0.3467], ["N", 0.8333, 0.5, 0.3467], ["N", 0.0, 0.8333, 0.3467], ["N", 1.0, 0.3333, 0.3467], ["H", 0.3333, 1.0, 0.326], ["H", 0.1667, 0.1667, 0.326], ["H", 0.3333, 0.5, 0.326], ["H", 0.5, 0.8333, 0.326], ["H", 0.6667, 0.6667, 0.326], ["H", 0.6667, 0.1667, 0.326], ["H", 0.8333, 0.5, 0.326], ["H", 0.0, 0.8333, 0.326], ["H", 1.0, 0.3333, 0.326], ["Ga", 0.002, 0.5036, 0.9986], ["Ga", 0.1683, 0.8358, 0.0024], ["Ga", 0.0009, 0.0035, 0.0004], ["Ga", 0.1649, 0.3383, 0.9996], ["Ga", 0.338, 0.6724, 0.0012], ["Ga", 0.336, 0.1738, 0.0015], ["Ga", 0.5007, 0.5013, 0.9985], ["Ga", 0.6727, 0.8381, 0.9997], ["Ga", 0.503, 0.0029, 0.0031], ["Ga", 0.6698, 0.338, 0.9999], ["Ga", 0.8367, 0.6693, 0.0013], ["Ga", 0.841, 0.1699, 0.9954], ["N", 0.1696, 0.6689, 0.0126], ["N", 0.3346, 0.0034, 0.0142], ["N", 0.1674, 0.1728, 0.0125], ["N", 0.3346, 0.503, 0.0127], ["N", 0.504, 0.8355, 0.014], ["N", 0.5039, 0.339, 0.0133], ["N", 0.6678, 0.668, 0.0119], ["N", 0.8355, 0.0054, 0.0128], ["N", 0.6736, 0.1706, 0.0113], ["N", 0.8372, 0.5034, 0.0136], ["N", 0.0023, 0.8362, 0.0141], ["N", 0.9989, 0.3365, 0.0122], ["Ga", 0.1665, 0.666, 0.0529], ["Ga", 0.3334, 0.0005, 0.0537], ["Ga", 0.1664, 0.1676, 0.0527], ["Ga", 0.3336, 0.4998, 0.0526], ["Ga", 0.5008, 0.8331, 0.0534], ["Ga", 0.5012, 0.3347, 0.0529], ["Ga", 0.6664, 0.6666, 0.0524], ["Ga", 0.8335, 0.0015, 0.0524], ["Ga", 0.6696, 0.1683, 0.0522], ["Ga", 0.8342, 0.5004, 0.0529], ["Ga", 0.9999, 0.8338, 0.0534], ["Ga", 0.9991, 0.3332, 0.0521], ["N", 0.0, 0.5, 0.0659], ["N", 0.1667, 0.8333, 0.0659], ["N", 0.0, 0.0, 0.0659], ["N", 0.1667, 0.3333, 0.0659], ["N", 0.3333, 0.6667, 0.0659], ["N", 0.3333, 0.1667, 0.0659], ["N", 0.5, 0.5, 0.0659], ["N", 0.6667, 0.8333, 0.0659], ["N", 0.5, 0.0, 0.0659], ["N", 0.6667, 0.3333, 0.0659], ["N", 0.8333, 0.6667, 0.0659], ["N", 0.8333, 0.1667, 0.0659], ["Ga", 0.0, 0.5, 0.1058], ["Ga", 0.1667, 0.8333, 0.1058], ["Ga", 0.0, 0.0, 0.1058], ["Ga", 0.1667, 0.3333, 0.1058], ["Ga", 0.3333, 0.6667, 0.1058], ["Ga", 0.3333, 0.1667, 0.1058], ["Ga", 0.5, 0.5, 0.1058], ["Ga", 0.6667, 0.8333, 0.1058], ["Ga", 0.5, 0.0, 0.1058], ["Ga", 0.6667, 0.3333, 0.1058], ["Ga", 0.8333, 0.6667, 0.1058], ["Ga", 0.8333, 0.1667, 0.1058], ["N", 0.1667, 0.6667, 0.1188], ["N", 0.3333, 1.0, 0.1188], ["N", 0.1667, 0.1667, 0.1188], ["N", 0.3333, 0.5, 0.1188], ["N", 0.5, 0.8333, 0.1188], ["N", 0.5, 0.3333, 0.1188], ["N", 0.6667, 0.6667, 0.1188], ["N", 0.8333, 1.0, 0.1188], ["N", 0.6667, 0.1667, 0.1188], ["N", 0.8333, 0.5, 0.1188], ["N", 0.0, 0.8333, 0.1188], ["N", 1.0, 0.3333, 0.1188], ["Ga", 0.1667, 0.6667, 0.1586], ["Ga", 0.3333, 1.0, 0.1586], ["Ga", 0.1667, 0.1667, 0.1586], ["Ga", 0.3333, 0.5, 0.1586], ["Ga", 0.5, 0.8333, 0.1586], ["Ga", 0.5, 0.3333, 0.1586], ["Ga", 0.6667, 0.6667, 0.1586], ["Ga", 0.8333, 1.0, 0.1586], ["Ga", 0.6667, 0.1667, 0.1586], ["Ga", 0.8333, 0.5, 0.1586], ["Ga", 0.0, 0.8333, 0.1586], ["Ga", 1.0, 0.3333, 0.1586], ["N", 0.0, 0.5, 0.1717], ["N", 0.1667, 0.8333, 0.1717], ["N", 0.0, 0.0, 0.1717], ["N", 0.1667, 0.3333, 0.1717], ["N", 0.3333, 0.6667, 0.1717], ["N", 0.3333, 0.1667, 0.1717], ["N", 0.5, 0.5, 0.1717], ["N", 0.6667, 0.8333, 0.1717], ["N", 0.5, 0.0, 0.1717], ["N", 0.6667, 0.3333, 0.1717], ["N", 0.8333, 0.6667, 0.1717], ["N", 0.8333, 0.1667, 0.1717], ["Ga", 0.0, 0.5, 0.2115], ["Ga", 0.1667, 0.8333, 0.2115], ["Ga", 0.0, 0.0, 0.2115], ["Ga", 0.1667, 0.3333, 0.2115], ["Ga", 0.3333, 0.6667, 0.2115], ["Ga", 0.3333, 0.1667, 0.2115], ["Ga", 0.5, 0.5, 0.2115], ["Ga", 0.6667, 0.8333, 0.2115], ["Ga", 0.5, 0.0, 0.2115], ["Ga", 0.6667, 0.3333, 0.2115], ["Ga", 0.8333, 0.6667, 0.2115], ["Ga", 0.8333, 0.1667, 0.2115], ["N", 0.1667, 0.6667, 0.2246], ["N", 0.3333, 1.0, 0.2246], ["N", 0.1667, 0.1667, 0.2246], ["N", 0.3333, 0.5, 0.2246], ["N", 0.5, 0.8333, 0.2246], ["N", 0.5, 0.3333, 0.2246], ["N", 0.6667, 0.6667, 0.2246], ["N", 0.8333, 1.0, 0.2246], ["N", 0.6667, 0.1667, 0.2246], ["N", 0.8333, 0.5, 0.2246], ["N", 0.0, 0.8333, 0.2246], ["N", 1.0, 0.3333, 0.2246], ["H", 0.3333, 1.0, 0.2453], ["H", 0.1667, 0.1667, 0.2453], ["H", 0.3333, 0.5, 0.2453], ["H", 0.5, 0.8333, 0.2453], ["H", 0.6667, 0.6667, 0.2453], ["H", 0.6667, 0.1667, 0.2453], ["H", 0.8333, 0.5, 0.2453], ["H", 0.0, 0.8333, 0.2453], ["H", 1.0, 0.3333, 0.2453], ["O", 0.5332, 0.5805, 0.711], ["Al", 0.0384, 0.715, 0.7922], ["Al", 0.0245, 0.8377, 0.6204], ["O", 0.2706, 0.6185, 0.605], ["Al", 0.5649, 0.3257, 0.6842], ["Al", 0.0184, 0.2943, 0.9374], ["O", 0.5078, 0.1854, 0.6599], ["O", 0.6682, 0.9455, 0.7407], ["O", 0.3719, 0.042, 0.9202], ["Al", 0.5108, 0.8468, 0.951], ["Sr", 0.9485, 0.18, 0.858], ["O", 0.1559, 0.74, 0.8767], ["O", 0.8679, 0.676, 0.9631], ["O", 0.4666, 0.7084, 0.6432], ["O", 0.686, 0.3366, 0.7087], ["O", 0.6556, 0.2022, 0.8984], ["O", 0.34, 0.2109, 0.8051], ["Sr", 0.2669, 0.2096, 0.6507], ["O", 0.3599, 0.6821, 0.9615], ["Al", 0.0099, 0.8398, 0.9512], ["Al", 0.3358, 0.0068, 0.9544], ["O", 0.543, 0.9005, 0.917], ["Al", 0.5211, 0.6775, 0.7922], ["Al", 0.3609, 0.5522, 0.6247], ["O", 0.3605, 0.3239, 0.8925], ["O", 0.6479, 0.9892, 0.6592], ["O", 0.8745, 0.2061, 0.6068], ["Sr", 0.9009, 0.7092, 0.8785], ["Sr", 0.6979, 0.4631, 0.7525], ["O", 0.4547, 0.031, 0.8], ["Sr", 0.2863, 0.8745, 0.6916], ["O", 0.7037, 0.0924, 0.844], ["O", 0.3803, 0.4996, 0.7905], ["O", 0.534, 0.2474, 0.8455], ["Al", 0.7674, 0.455, 0.8305], ["O", 0.1621, 0.6497, 0.6595], ["Al", 0.3289, 0.3271, 0.7796], ["O", 0.1661, 0.3781, 0.9619], ["O", 0.6593, 0.8511, 0.9628], ["O", 0.9887, 0.9736, 0.9641], ["Al", 0.4067, 0.4107, 0.7207], ["O", 0.9873, 0.4998, 0.6099], ["Sr", 0.2184, 0.5416, 0.7572], ["Sr", 0.6773, 0.6657, 0.6346], ["Al", 0.8404, 0.5114, 0.95], ["O", 0.2323, 0.9946, 0.8486], ["O", 0.9334, 0.5855, 0.8169], ["Al", 0.0163, 0.1683, 0.7967], ["O", 0.1729, 0.8556, 0.963], ["O", 0.6825, 0.3032, 0.6103], ["O", 0.2568, 0.4131, 0.6449], ["O", 0.4584, 0.7918, 0.7775], ["O", 0.9949, 0.5175, 0.9611], ["O", 0.6666, 0.3364, 0.8008], ["O", 0.194, 0.7101, 0.7895], ["Sr", 0.6799, 0.1188, 0.6991], ["Al", 0.8517, 0.3333, 0.6236], ["O", 0.3522, 0.1625, 0.965], ["Al", 0.8188, 0.3683, 0.8965], ["O", 0.8162, 0.6339, 0.7166], ["O", 0.398, 0.2922, 0.6956], ["O", 0.1896, 0.3998, 0.8622], ["O", 0.6592, 0.5017, 0.6703], ["Al", 0.9488, 0.7751, 0.7347], ["Al", 0.1791, 0.0412, 0.8188], ["O", 0.0761, 0.8835, 0.8017], ["O", 0.2425, 0.3981, 0.7218], ["O", 0.3818, 0.1676, 0.6098], ["Al", 0.3627, 0.8435, 0.8001], ["Sr", 0.1916, 0.0675, 0.8932], ["O", 0.2896, 0.5183, 0.9161], ["Sr", 0.1512, 0.6366, 0.9196], ["O", 0.8114, 0.5047, 0.9142], ["Al", 0.1462, 0.6451, 0.6245], ["O", 0.8662, 0.6996, 0.6075], ["Al", 0.4823, 0.8649, 0.74], ["O", 0.0632, 0.1016, 0.8254], ["Al", 0.2893, 0.8762, 0.8576], ["Al", 0.5633, 0.8861, 0.6319], ["O", 0.8589, 0.3159, 0.6581], ["Al", 0.6226, 0.1721, 0.8605], ["Sr", 0.9028, 0.5289, 0.6793], ["O", 0.0084, 0.8569, 0.9168], ["O", 0.7119, 0.563, 0.8453], ["Sr", 0.122, 0.5385, 0.8346], ["O", 0.467, 0.4896, 0.9612], ["O", 0.6838, 0.8718, 0.6095], ["O", 0.6804, 0.7305, 0.7752], ["O", 0.5639, 0.7051, 0.8264], ["O", 0.507, 0.9959, 0.6121], ["O", 0.974, 0.2911, 0.8089], ["O", 0.0487, 0.0714, 0.6784], ["Al", 0.2297, 0.3697, 0.8947], ["O", 0.3451, 0.7936, 0.8344], ["O", 0.7957, 0.796, 0.6775], ["Sr", 0.8409, 0.9673, 0.9254], ["O", 0.0768, 0.8662, 0.7092], ["Sr", 0.5838, 0.853, 0.862], ["O", 0.6882, 0.373, 0.9633], ["O", 0.0356, 0.9968, 0.6099], ["O", 0.4676, 0.9696, 0.9655], ["O", 0.15, 0.2345, 0.7724], ["Sr", 0.4557, 0.4412, 0.8458], ["Al", 0.9815, 0.8908, 0.6813], ["O", 0.4769, 0.5182, 0.6063], ["O", 0.8302, 0.9087, 0.8733], ["Sr", 0.5076, 0.3339, 0.9302], ["Sr", 0.722, 0.1326, 0.7951], ["O", 0.4656, 0.998, 0.7245], ["O", 0.1527, 0.7963, 0.6077], ["O", 0.8548, 0.0189, 0.7863], ["O", 0.9642, 0.3741, 0.9117], ["O", 0.3407, 0.7198, 0.7237], ["O", 0.8131, 0.3747, 0.8601], ["O", 0.437, 0.3496, 0.752], ["Sr", 0.1321, 0.1327, 0.7255], ["Al", 0.5227, 0.1603, 0.6254], ["Sr", 0.8854, 0.0786, 0.6451], ["Al", 0.4933, 0.1981, 0.8112], ["Al", 0.774, 0.8968, 0.7588], ["Al", 0.5095, 0.0313, 0.9059], ["O", 0.0407, 0.8291, 0.6549], ["O", 0.9162, 0.9115, 0.741], ["Sr", 0.3154, 0.5725, 0.6845], ["Sr", 0.8232, 0.8145, 0.8199], ["Al", 0.6927, 0.6369, 0.6952], ["O", 0.4611, 0.9956, 0.8719], ["Al", 0.3316, 0.5139, 0.9499], ["O", 0.9554, 0.6719, 0.7608], ["O", 0.8792, 0.1768, 0.9583], ["O", 0.0802, 0.2173, 0.9117]]}, "structure_after_r2scan": {"lattice_angstrom": [[9.567, 5.524, 0.0], [-9.567, 5.524, 0.0], [0.0, 0.0, 49.113]], "sites_fractional": [["Ga", 0.9979, 0.499, 0.5713], ["Ga", 0.1673, 0.8289, 0.5705], ["Ga", 0.0034, 0.9979, 0.5735], ["Ga", 0.1662, 0.3324, 0.5648], ["Ga", 0.3256, 0.6609, 0.5694], ["Ga", 0.3405, 0.1654, 0.5737], ["Ga", 0.4996, 0.5002, 0.5707], ["Ga", 0.6695, 0.8353, 0.5732], ["Ga", 0.4993, 0.9941, 0.5732], ["Ga", 0.667, 0.3282, 0.5724], ["Ga", 0.8358, 0.6676, 0.5705], ["Ga", 0.8348, 0.164, 0.5713], ["N", 0.1618, 0.6626, 0.5568], ["N", 0.3348, 0.9968, 0.559], ["N", 0.1718, 0.1663, 0.5597], ["N", 0.3325, 0.4985, 0.5566], ["N", 0.4975, 0.8283, 0.5593], ["N", 0.5033, 0.3336, 0.559], ["N", 0.6679, 0.6685, 0.5585], ["N", 0.8385, 0.9996, 0.5589], ["N", 0.665, 0.1606, 0.5586], ["N", 0.8305, 0.4961, 0.5586], ["N", 0.0041, 0.8348, 0.5576], ["N", 0.0006, 0.3346, 0.5573], ["Ga", 0.1655, 0.6663, 0.5178], ["Ga", 0.3339, 0.9994, 0.5191], ["Ga", 0.1673, 0.1642, 0.5186], ["Ga", 0.3346, 0.5011, 0.5172], ["Ga", 0.5006, 0.8338, 0.5191], ["Ga", 0.5008, 0.3333, 0.5191], ["Ga", 0.6673, 0.6678, 0.5189], ["Ga", 0.8342, 0.9996, 0.5192], ["Ga", 0.6658, 0.1656, 0.5189], ["Ga", 0.8323, 0.4993, 0.5188], ["Ga", 0.0006, 0.8338, 0.5185], ["Ga", 0.9986, 0.3338, 0.5176], ["N", 0.0, 0.5, 0.5054], ["N", 0.1667, 0.8333, 0.5054], ["N", 0.0, 0.0, 0.5054], ["N", 0.1667, 0.3333, 0.5054], ["N", 0.3333, 0.6667, 0.5054], ["N", 0.3333, 0.1667, 0.5054], ["N", 0.5, 0.5, 0.5054], ["N", 0.6667, 0.8333, 0.5054], ["N", 0.5, 0.0, 0.5054], ["N", 0.6667, 0.3333, 0.5054], ["N", 0.8333, 0.6667, 0.5054], ["N", 0.8333, 0.1667, 0.5054], ["Ga", 0.0, 0.5, 0.4655], ["Ga", 0.1667, 0.8333, 0.4655], ["Ga", 0.0, 0.0, 0.4655], ["Ga", 0.1667, 0.3333, 0.4655], ["Ga", 0.3333, 0.6667, 0.4655], ["Ga", 0.3333, 0.1667, 0.4655], ["Ga", 0.5, 0.5, 0.4655], ["Ga", 0.6667, 0.8333, 0.4655], ["Ga", 0.5, 0.0, 0.4655], ["Ga", 0.6667, 0.3333, 0.4655], ["Ga", 0.8333, 0.6667, 0.4655], ["Ga", 0.8333, 0.1667, 0.4655], ["N", 0.1667, 0.6667, 0.4525], ["N", 0.3333, 1.0, 0.4525], ["N", 0.1667, 0.1667, 0.4525], ["N", 0.3333, 0.5, 0.4525], ["N", 0.5, 0.8333, 0.4525], ["N", 0.5, 0.3333, 0.4525], ["N", 0.6667, 0.6667, 0.4525], ["N", 0.8333, 1.0, 0.4525], ["N", 0.6667, 0.1667, 0.4525], ["N", 0.8333, 0.5, 0.4525], ["N", 0.0, 0.8333, 0.4525], ["N", 1.0, 0.3333, 0.4525], ["Ga", 0.1667, 0.6667, 0.4126], ["Ga", 0.3333, 1.0, 0.4126], ["Ga", 0.1667, 0.1667, 0.4126], ["Ga", 0.3333, 0.5, 0.4126], ["Ga", 0.5, 0.8333, 0.4126], ["Ga", 0.5, 0.3333, 0.4126], ["Ga", 0.6667, 0.6667, 0.4126], ["Ga", 0.8333, 1.0, 0.4126], ["Ga", 0.6667, 0.1667, 0.4126], ["Ga", 0.8333, 0.5, 0.4126], ["Ga", 0.0, 0.8333, 0.4126], ["Ga", 1.0, 0.3333, 0.4126], ["N", 0.0, 0.5, 0.3996], ["N", 0.1667, 0.8333, 0.3996], ["N", 0.0, 0.0, 0.3996], ["N", 0.1667, 0.3333, 0.3996], ["N", 0.3333, 0.6667, 0.3996], ["N", 0.3333, 0.1667, 0.3996], ["N", 0.5, 0.5, 0.3996], ["N", 0.6667, 0.8333, 0.3996], ["N", 0.5, 0.0, 0.3996], ["N", 0.6667, 0.3333, 0.3996], ["N", 0.8333, 0.6667, 0.3996], ["N", 0.8333, 0.1667, 0.3996], ["Ga", 0.0, 0.5, 0.3598], ["Ga", 0.1667, 0.8333, 0.3598], ["Ga", 0.0, 0.0, 0.3598], ["Ga", 0.1667, 0.3333, 0.3598], ["Ga", 0.3333, 0.6667, 0.3598], ["Ga", 0.3333, 0.1667, 0.3598], ["Ga", 0.5, 0.5, 0.3598], ["Ga", 0.6667, 0.8333, 0.3598], ["Ga", 0.5, 0.0, 0.3598], ["Ga", 0.6667, 0.3333, 0.3598], ["Ga", 0.8333, 0.6667, 0.3598], ["Ga", 0.8333, 0.1667, 0.3598], ["N", 0.1667, 0.6667, 0.3467], ["N", 0.3333, 1.0, 0.3467], ["N", 0.1667, 0.1667, 0.3467], ["N", 0.3333, 0.5, 0.3467], ["N", 0.5, 0.8333, 0.3467], ["N", 0.5, 0.3333, 0.3467], ["N", 0.6667, 0.6667, 0.3467], ["N", 0.8333, 1.0, 0.3467], ["N", 0.6667, 0.1667, 0.3467], ["N", 0.8333, 0.5, 0.3467], ["N", 0.0, 0.8333, 0.3467], ["N", 1.0, 0.3333, 0.3467], ["H", 0.3333, 1.0, 0.326], ["H", 0.1667, 0.1667, 0.326], ["H", 0.3333, 0.5, 0.326], ["H", 0.5, 0.8333, 0.326], ["H", 0.6667, 0.6667, 0.326], ["H", 0.6667, 0.1667, 0.326], ["H", 0.8333, 0.5, 0.326], ["H", 0.0, 0.8333, 0.326], ["H", 1.0, 0.3333, 0.326], ["Ga", 0.9984, 0.5013, 0.9985], ["Ga", 0.1651, 0.8339, 0.0024], ["Ga", 0.9978, 0.0015, 0.0002], ["Ga", 0.1614, 0.3363, 0.9996], ["Ga", 0.3348, 0.67, 0.0012], ["Ga", 0.3334, 0.1724, 0.0015], ["Ga", 0.4972, 0.4994, 0.9982], ["Ga", 0.6699, 0.8368, 0.9995], ["Ga", 0.4998, 0.001, 0.003], ["Ga", 0.6664, 0.3364, 0.0], ["Ga", 0.8338, 0.6672, 0.0012], ["Ga", 0.8376, 0.168, 0.9958], ["N", 0.1667, 0.6671, 0.0126], ["N", 0.3319, 0.0017, 0.0143], ["N", 0.1645, 0.1711, 0.0125], ["N", 0.3316, 0.5012, 0.0127], ["N", 0.5011, 0.8339, 0.0139], ["N", 0.501, 0.3378, 0.0134], ["N", 0.6652, 0.6665, 0.0118], ["N", 0.8329, 0.0036, 0.0129], ["N", 0.6702, 0.1688, 0.0114], ["N", 0.8345, 0.5018, 0.0137], ["N", 0.9995, 0.8344, 0.0141], ["N", 0.9963, 0.3351, 0.0125], ["Ga", 0.1661, 0.6658, 0.0528], ["Ga", 0.333, 0.0003, 0.0536], ["Ga", 0.1659, 0.1675, 0.0526], ["Ga", 0.3332, 0.4996, 0.0526], ["Ga", 0.5005, 0.8329, 0.0533], ["Ga", 0.5008, 0.3347, 0.0528], ["Ga", 0.666, 0.6664, 0.0522], ["Ga", 0.8331, 0.0012, 0.0523], ["Ga", 0.6691, 0.168, 0.0521], ["Ga", 0.8339, 0.5003, 0.0529], ["Ga", 0.9995, 0.8335, 0.0534], ["Ga", 0.9988, 0.3331, 0.0521], ["N", 0.0, 0.5, 0.0659], ["N", 0.1667, 0.8333, 0.0659], ["N", 0.0, 0.0, 0.0659], ["N", 0.1667, 0.3333, 0.0659], ["N", 0.3333, 0.6667, 0.0659], ["N", 0.3333, 0.1667, 0.0659], ["N", 0.5, 0.5, 0.0659], ["N", 0.6667, 0.8333, 0.0659], ["N", 0.5, 0.0, 0.0659], ["N", 0.6667, 0.3333, 0.0659], ["N", 0.8333, 0.6667, 0.0659], ["N", 0.8333, 0.1667, 0.0659], ["Ga", 0.0, 0.5, 0.1058], ["Ga", 0.1667, 0.8333, 0.1058], ["Ga", 0.0, 0.0, 0.1058], ["Ga", 0.1667, 0.3333, 0.1058], ["Ga", 0.3333, 0.6667, 0.1058], ["Ga", 0.3333, 0.1667, 0.1058], ["Ga", 0.5, 0.5, 0.1058], ["Ga", 0.6667, 0.8333, 0.1058], ["Ga", 0.5, 0.0, 0.1058], ["Ga", 0.6667, 0.3333, 0.1058], ["Ga", 0.8333, 0.6667, 0.1058], ["Ga", 0.8333, 0.1667, 0.1058], ["N", 0.1667, 0.6667, 0.1188], ["N", 0.3333, 1.0, 0.1188], ["N", 0.1667, 0.1667, 0.1188], ["N", 0.3333, 0.5, 0.1188], ["N", 0.5, 0.8333, 0.1188], ["N", 0.5, 0.3333, 0.1188], ["N", 0.6667, 0.6667, 0.1188], ["N", 0.8333, 1.0, 0.1188], ["N", 0.6667, 0.1667, 0.1188], ["N", 0.8333, 0.5, 0.1188], ["N", 0.0, 0.8333, 0.1188], ["N", 1.0, 0.3333, 0.1188], ["Ga", 0.1667, 0.6667, 0.1586], ["Ga", 0.3333, 1.0, 0.1586], ["Ga", 0.1667, 0.1667, 0.1586], ["Ga", 0.3333, 0.5, 0.1586], ["Ga", 0.5, 0.8333, 0.1586], ["Ga", 0.5, 0.3333, 0.1586], ["Ga", 0.6667, 0.6667, 0.1586], ["Ga", 0.8333, 1.0, 0.1586], ["Ga", 0.6667, 0.1667, 0.1586], ["Ga", 0.8333, 0.5, 0.1586], ["Ga", 0.0, 0.8333, 0.1586], ["Ga", 1.0, 0.3333, 0.1586], ["N", 0.0, 0.5, 0.1717], ["N", 0.1667, 0.8333, 0.1717], ["N", 0.0, 0.0, 0.1717], ["N", 0.1667, 0.3333, 0.1717], ["N", 0.3333, 0.6667, 0.1717], ["N", 0.3333, 0.1667, 0.1717], ["N", 0.5, 0.5, 0.1717], ["N", 0.6667, 0.8333, 0.1717], ["N", 0.5, 0.0, 0.1717], ["N", 0.6667, 0.3333, 0.1717], ["N", 0.8333, 0.6667, 0.1717], ["N", 0.8333, 0.1667, 0.1717], ["Ga", 0.0, 0.5, 0.2115], ["Ga", 0.1667, 0.8333, 0.2115], ["Ga", 0.0, 0.0, 0.2115], ["Ga", 0.1667, 0.3333, 0.2115], ["Ga", 0.3333, 0.6667, 0.2115], ["Ga", 0.3333, 0.1667, 0.2115], ["Ga", 0.5, 0.5, 0.2115], ["Ga", 0.6667, 0.8333, 0.2115], ["Ga", 0.5, 0.0, 0.2115], ["Ga", 0.6667, 0.3333, 0.2115], ["Ga", 0.8333, 0.6667, 0.2115], ["Ga", 0.8333, 0.1667, 0.2115], ["N", 0.1667, 0.6667, 0.2246], ["N", 0.3333, 1.0, 0.2246], ["N", 0.1667, 0.1667, 0.2246], ["N", 0.3333, 0.5, 0.2246], ["N", 0.5, 0.8333, 0.2246], ["N", 0.5, 0.3333, 0.2246], ["N", 0.6667, 0.6667, 0.2246], ["N", 0.8333, 1.0, 0.2246], ["N", 0.6667, 0.1667, 0.2246], ["N", 0.8333, 0.5, 0.2246], ["N", 0.0, 0.8333, 0.2246], ["N", 1.0, 0.3333, 0.2246], ["H", 0.3333, 1.0, 0.2453], ["H", 0.1667, 0.1667, 0.2453], ["H", 0.3333, 0.5, 0.2453], ["H", 0.5, 0.8333, 0.2453], ["H", 0.6667, 0.6667, 0.2453], ["H", 0.6667, 0.1667, 0.2453], ["H", 0.8333, 0.5, 0.2453], ["H", 0.0, 0.8333, 0.2453], ["H", 1.0, 0.3333, 0.2453], ["O", 0.5122, 0.5617, 0.7113], ["Al", 0.0231, 0.6996, 0.7926], ["Al", 0.0142, 0.828, 0.6208], ["O", 0.2648, 0.6131, 0.6053], ["Al", 0.5514, 0.3132, 0.6847], ["Al", 0.0085, 0.29, 0.9377], ["O", 0.4989, 0.1775, 0.6598], ["O", 0.6483, 0.9216, 0.7398], ["O", 0.3604, 0.035, 0.9202], ["Al", 0.5032, 0.8414, 0.951], ["Sr", 0.9338, 0.1681, 0.8579], ["O", 0.1424, 0.7287, 0.8768], ["O", 0.8634, 0.6715, 0.9631], ["O", 0.4588, 0.7024, 0.6438], ["O", 0.6704, 0.3212, 0.7094], ["O", 0.6429, 0.1914, 0.8991], ["O", 0.32, 0.1949, 0.8057], ["Sr", 0.2567, 0.1962, 0.6509], ["O", 0.3537, 0.677, 0.9618], ["Al", 0.0036, 0.8356, 0.9511], ["Al", 0.3293, 0.0029, 0.9545], ["O", 0.5265, 0.8885, 0.9169], ["Al", 0.5033, 0.6625, 0.7928], ["Al", 0.3558, 0.5468, 0.625], ["O", 0.3492, 0.3166, 0.8931], ["O", 0.6408, 0.9848, 0.6592], ["O", 0.8698, 0.2016, 0.6069], ["Sr", 0.8897, 0.7031, 0.8785], ["Sr", 0.6782, 0.4471, 0.7539], ["O", 0.4378, 0.0186, 0.8003], ["Sr", 0.2643, 0.852, 0.6934], ["O", 0.6883, 0.0815, 0.8445], ["O", 0.3621, 0.4843, 0.7911], ["O", 0.5115, 0.2311, 0.8466], ["Al", 0.7553, 0.4453, 0.8307], ["O", 0.1512, 0.6393, 0.6599], ["Al", 0.3093, 0.3107, 0.7803], ["O", 0.1588, 0.3739, 0.962], ["O", 0.6529, 0.8479, 0.9627], ["O", 0.9828, 0.969, 0.9641], ["Al", 0.3867, 0.3921, 0.721], ["O", 0.9818, 0.4944, 0.6096], ["Sr", 0.1995, 0.5212, 0.7581], ["Sr", 0.6723, 0.6605, 0.6357], ["Al", 0.8327, 0.5057, 0.9498], ["O", 0.213, 0.9791, 0.8488], ["O", 0.9216, 0.5693, 0.8172], ["Al", 0.9964, 0.1523, 0.7968], ["O", 0.1667, 0.8524, 0.9632], ["O", 0.6777, 0.2981, 0.6103], ["O", 0.2508, 0.4038, 0.6442], ["O", 0.4431, 0.7776, 0.7779], ["O", 0.9869, 0.5111, 0.9612], ["O", 0.6481, 0.3244, 0.8021], ["O", 0.1796, 0.6965, 0.7896], ["Sr", 0.6569, 0.099, 0.7007], ["Al", 0.8468, 0.329, 0.6236], ["O", 0.3472, 0.159, 0.9651], ["Al", 0.8049, 0.3585, 0.8969], ["O", 0.7945, 0.6168, 0.718], ["O", 0.3828, 0.2758, 0.6959], ["O", 0.1764, 0.3877, 0.8624], ["O", 0.645, 0.4894, 0.671], ["Al", 0.9287, 0.7574, 0.7357], ["Al", 0.1596, 0.0253, 0.819], ["O", 0.058, 0.8672, 0.802], ["O", 0.2219, 0.3781, 0.7217], ["O", 0.3783, 0.164, 0.6096], ["Al", 0.3474, 0.8314, 0.8002], ["Sr", 0.1837, 0.0619, 0.8928], ["O", 0.28, 0.512, 0.916], ["Sr", 0.1441, 0.6321, 0.9192], ["O", 0.7983, 0.4965, 0.9142], ["Al", 0.1387, 0.6378, 0.6249], ["O", 0.8566, 0.6935, 0.607], ["Al", 0.4631, 0.8431, 0.7405], ["O", 0.0418, 0.0835, 0.8253], ["Al", 0.2751, 0.8648, 0.8577], ["Al", 0.5568, 0.8798, 0.6322], ["O", 0.8543, 0.3108, 0.6579], ["Al", 0.6107, 0.1654, 0.8609], ["Sr", 0.8881, 0.5162, 0.6807], ["O", 0.0003, 0.8517, 0.9168], ["O", 0.7008, 0.5539, 0.8454], ["Sr", 0.1128, 0.5264, 0.8341], ["O", 0.4595, 0.4846, 0.9611], ["O", 0.6765, 0.8649, 0.6098], ["O", 0.6625, 0.7144, 0.7759], ["O", 0.5455, 0.6902, 0.8271], ["O", 0.5018, 0.9907, 0.612], ["O", 0.9583, 0.278, 0.809], ["O", 0.0368, 0.0551, 0.6787], ["Al", 0.2181, 0.3618, 0.8949], ["O", 0.3312, 0.7823, 0.8345], ["O", 0.777, 0.7825, 0.6793], ["Sr", 0.835, 0.9623, 0.9248], ["O", 0.0544, 0.8448, 0.7096], ["Sr", 0.5674, 0.8413, 0.8624], ["O", 0.6809, 0.3696, 0.9636], ["O", 0.0322, 0.9901, 0.6103], ["O", 0.4607, 0.9649, 0.9655], ["O", 0.1308, 0.219, 0.7727], ["Sr", 0.444, 0.4324, 0.8462], ["Al", 0.9626, 0.8738, 0.6817], ["O", 0.4742, 0.5179, 0.6063], ["O", 0.8145, 0.8972, 0.8738], ["Sr", 0.5004, 0.3288, 0.9297], ["Sr", 0.7056, 0.1237, 0.796], ["O", 0.444, 0.9753, 0.7254], ["O", 0.145, 0.7897, 0.6082], ["O", 0.8333, 0.0054, 0.7864], ["O", 0.9519, 0.368, 0.9122], ["O", 0.3192, 0.6974, 0.7246], ["O", 0.7918, 0.359, 0.8605], ["O", 0.4161, 0.3321, 0.7525], ["Sr", 0.116, 0.1134, 0.7263], ["Al", 0.5175, 0.1549, 0.6255], ["Sr", 0.8785, 0.08, 0.6467], ["Al", 0.4739, 0.184, 0.8123], ["Al", 0.7554, 0.8805, 0.7592], ["Al", 0.4959, 0.0212, 0.9059], ["O", 0.0141, 0.8058, 0.6551], ["O", 0.9005, 0.896, 0.7425], ["Sr", 0.2986, 0.5556, 0.6849], ["Sr", 0.8054, 0.8021, 0.8203], ["Al", 0.6737, 0.6218, 0.6963], ["O", 0.4458, 0.9842, 0.8722], ["Al", 0.3239, 0.5087, 0.9497], ["O", 0.9383, 0.6541, 0.7614], ["O", 0.8715, 0.1727, 0.9589], ["O", 0.0689, 0.2118, 0.9122]]}, "definitions": "The barrier for holes is the channel's valence edge less the insulator's, and that for electrons is the insulator's conduction edge less the channel's. By our own rule, the glass's valence edge passes over one filled level for every 20 anions, which in oxides usually puts it 0.2 to 0.7 eV under the highest, and with nitrogen can put it further. Its conduction edge passes over up to as many empty levels that are spread over fewer than ten atoms.", "notes_on_the_results": {"known_limit": "Against 12 measured cases on GaN and SiC, ten of this method's conduction edges were within about 0.8 eV, as often high as low. MgO's was about 3 eV too low, and that of an oxide of Al and Ti 1.5 eV too high. So a change in the barrier for electrons between insulators was no better than predicting none. "}, "run_times": ["r²SCAN and HSE06 on the channel's crystal (4 atoms): 11 s on 16 vCPUs (Intel Xeon).", "melt, quench and vibrations of the glass with PET-MAD, 6 runs (115 atoms): 1,566 to 2,793 s each on 4 vCPUs (AMD EPYC).", "r²SCAN relaxation of the glass in the DFT code, 6 runs (115 atoms): 110 to 306 s each on 16 vCPUs (AMD EPYC, Intel Xeon).", "levels of the glass in the DFT code, once with HSE06 and twice with dielectric-dependent PBE0, 6 runs (115 atoms): 234 to 694 s each on 16 vCPUs (AMD EPYC, Intel Xeon).", "melt and quench of the insulator on the channel with PET-MAD, 10 runs (299 atoms): 1,103 to 1,937 s each on 16 vCPUs (AMD EPYC).", "r²SCAN relaxation of the stack in the DFT code, 10 runs (389 atoms): 391 to 664 s each on 16 vCPUs (AMD EPYC, Intel Xeon)."]}